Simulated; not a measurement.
{"formula": "BaCa6O(PO4)4", "space_group": "R-3m", "property": "elastic stiffness", "method": {"name": "r²SCAN, from the stresses under strains of about 1% with the atoms relaxed, at 0 K", "program": "dft", "known_error": "In our tests of r²SCAN on semiconductors and insulators without moments, the bulk modulus was typically 6% from the measured one (167 crystals), and the shear modulus 4%, mostly too high (57)."}, "notes": ["The constants are the independent ones, in Voigt's notation, with x along a and y in the plane of a and b.", "The first three moduli are a polycrystal's, as Hill's means of Reuss's and Voigt's bounds, and they give the sound speeds and the Debye temperature. The hydrostatic bulk modulus is a single crystal's, in the limit of zero pressure. The minimum conductivity is Cahill's estimate of what vibrations alone would carry in the same solid fully disordered, at high temperature, and isn't the crystal's.", "An elastically stable crystal can still have unstable vibrations.", "The remaining notes are on the crystal's structure and ground state.", "A measured crystal that otherwise matches it is reported with a distortion to a lower symmetry, which the calculated one lacks.", "The gap in r²SCAN is typically 20 to 30% too narrow, by our tests."], "values": {"bulk_modulus_GPa": 99.2, "shear_modulus_GPa": 51.0, "young_modulus_GPa": 131, "poisson_ratio": 0.28, "elastically_stable": true, "elastic_constants_GPa": {"C11": 176, "C12": 74.2, "C13": 58.1, "C33": 162, "C44": 52.3, "C14": -14.2}, "density_g_per_cm3": 3.53, "hydrostatic_bulk_modulus_GPa": 98.9, "bulk_modulus_bounds_GPa": [98.9, 99.5], "shear_modulus_bounds_GPa": [49.3, 52.8], "universal_anisotropy_index": 0.36, "bulk_over_shear_modulus": 1.94, "young_moduli_along_x_y_z_GPa": [130, 130, 135], "linear_compressibilities_along_x_y_z_per_TPa": [3.07, 3.07, 3.96], "longitudinal_sound_speed_km_per_s": 6.88, "transverse_sound_speed_km_per_s": 3.8, "mean_sound_speed_km_per_s": 4.24, "debye_temperature_K": 537, "minimum_lattice_thermal_conductivity_W_per_m_K": 1.5}, "structure": {"cell": {"a": 7.095, "c": 25.053}, "sites": [["Ba", "3a", 0, 0, 0], ["Ca", "18h", 0.1553, 0.8447, 0.4361], ["P", "6c", 0, 0, 0.1334], ["P", "6c", 0, 0, 0.317], ["O", "3b", 0, 0, 0.5], ["O", "6c", 0, 0, 0.1951], ["O", "6c", 0, 0, 0.3792], ["O", "18h", 0.1173, 0.8827, 0.7048], ["O", "18h", 0.1187, 0.8813, 0.1146]], "relaxed_in": "r²SCAN", "starting_structure": "a calculated one from the Open Quantum Materials Database"}, "ground_state": {"method": "r²SCAN", "program": "dft", "energy_above_hull_meV_per_atom": 0, "magnetic_order": "none"}, "run_times": {"this_property": ["r²SCAN relaxation in a fixed cell for the elastic constants, 5 runs (28 atoms, 4×4×4 k-mesh): from 8 s (3 steps) to 28 s (6 steps) on 16 vCPUs (AMD EPYC), summing to 1.7 min."]}}